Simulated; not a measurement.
{"formula": "Bi2GeO5", "space_group": "Cmc2_1", "property": "Raman spectrum", "method": {"name": "harmonic modes at Γ, from force constants, Born charges and Raman tensors by perturbation theory in r²SCAN, with Placzek's formula for a powder's areas at 532 nm and 300 K, off resonance", "program": "The DFT code, with our own scripts for the modes, their symmetries and their areas", "known_error": "In our tests on 40 insulators, half of 110 measured Raman lines were met within 1.4%, and nine in ten within 7%; the line of largest area was the one that is measured strongest in 8 of 10 crystals (whose spectra we took from memory), and no efficiency was set against a measured one."}, "notes": ["Strongest means of largest area. Widths aren't calculated, and a narrow line may stand taller.", "Only a few kinds of bond are examined in naming a mode's motion, so it may also stretch others.", "The vibrations are calculated without spin–orbit coupling, which can shift them with such heavy atoms.", "The remaining notes are on the crystal's structure and ground state.", "With spin–orbit coupling a gap in r²SCAN is usually too narrow, so it needn't be nearer the real one than the gap without."], "caution": "The crystal's structure or ground state is in some doubt; see the notes after the results.", "values": {"lines_allowed_by_symmetry": 45, "strongest_line_cm-1": 97, "strongest_line_percent_of_area": 23, "strongest_line_efficiency_1e-9_per_cm_per_sr": 290, "total_efficiency_1e-9_per_cm_per_sr": 1200, "lines": [{"frequency_cm-1": 57, "symmetry": "A2", "area_percent_of_strongest": "<1", "kinetic_energy_and_motion": "Bi 95%"}, {"frequency_cm-1": 59, "symmetry": "B2", "area_percent_of_strongest": 41, "kinetic_energy_and_motion": "Bi 72%, Ge 16%"}, {"frequency_cm-1": 72, "symmetry": "A1", "area_percent_of_strongest": 28, "kinetic_energy_and_motion": "Ge 43%, Bi 32%, O 25%"}, {"frequency_cm-1": 73, "symmetry": "B1", "area_percent_of_strongest": 6, "kinetic_energy_and_motion": "Bi 94%"}, {"frequency_cm-1": 91, "symmetry": "A2", "area_percent_of_strongest": "<1", "kinetic_energy_and_motion": "Bi 98%"}, {"frequency_cm-1": 97, "symmetry": "A1", "area_percent_of_strongest": 100, "kinetic_energy_and_motion": "Bi 87%"}, {"frequency_cm-1": 100, "symmetry": "B1", "area_percent_of_strongest": 12, "kinetic_energy_and_motion": "O 72%"}, {"frequency_cm-1": 109, "symmetry": "A2", "area_percent_of_strongest": 1, "kinetic_energy_and_motion": "Bi 96%"}, {"frequency_cm-1": 112, "symmetry": "A2", "area_percent_of_strongest": 5, "kinetic_energy_and_motion": "O 71%, Ge 27%"}, {"frequency_cm-1": 117, "symmetry": "B2", "area_percent_of_strongest": 1, "kinetic_energy_and_motion": "Bi 46%, Ge 32%, O 21%"}, {"frequency_cm-1": 133, "symmetry": "B1", "area_percent_of_strongest": 7, "kinetic_energy_and_motion": "O 59%, Bi 27%"}, {"frequency_cm-1": 138, "symmetry": "A1", "area_percent_of_strongest": 11, "kinetic_energy_and_motion": "Bi 66%, O 31%"}, {"frequency_cm-1": 157, "symmetry": "A1", "area_percent_of_strongest": 6, "kinetic_energy_and_motion": "O 67%, Ge 32%"}, {"frequency_cm-1": 162, "symmetry": "B2", "area_percent_of_strongest": 3, "kinetic_energy_and_motion": "Bi 96%"}, {"frequency_cm-1": 163, "symmetry": "B1", "area_percent_of_strongest": 2, "kinetic_energy_and_motion": "Bi 80%"}, {"frequency_cm-1": 164, "symmetry": "A2", "area_percent_of_strongest": "<1", "kinetic_energy_and_motion": "O 95%"}, {"frequency_cm-1": 211, "symmetry": "A1", "area_percent_of_strongest": 48, "kinetic_energy_and_motion": "O 62%, Bi 31%"}, {"frequency_cm-1": 218, "symmetry": "B2", "area_percent_of_strongest": 4, "kinetic_energy_and_motion": "O 74%, Ge 25%"}, {"frequency_cm-1": 238, "symmetry": "A1", "area_percent_of_strongest": 2, "kinetic_energy_and_motion": "O 89%"}, {"frequency_cm-1": 257, "symmetry": "B1", "area_percent_of_strongest": 4, "kinetic_energy_and_motion": "O 94%"}, {"frequency_cm-1": 262, "symmetry": "B1", "area_percent_of_strongest": 8, "kinetic_energy_and_motion": "O 98%"}, {"frequency_cm-1": 263, "symmetry": "B2", "area_percent_of_strongest": 3, "kinetic_energy_and_motion": "O 80%, Ge 15%"}, {"frequency_cm-1": 270, "symmetry": "A2", "area_percent_of_strongest": 2, "kinetic_energy_and_motion": "O 51%, Ge 48%"}, {"frequency_cm-1": 284, "symmetry": "B2", "area_percent_of_strongest": "<1", "kinetic_energy_and_motion": "O 71%, Ge 25%"}, {"frequency_cm-1": 290, "symmetry": "A2", "area_percent_of_strongest": "<1", "kinetic_energy_and_motion": "O 96%"}, {"frequency_cm-1": 305, "symmetry": "A1", "area_percent_of_strongest": "<1", "kinetic_energy_and_motion": "O 81%"}, {"frequency_cm-1": 328, "symmetry": "B1", "area_percent_of_strongest": "<1", "kinetic_energy_and_motion": "O 71%, Ge 29%"}, {"frequency_cm-1": 339, "symmetry": "A2", "area_percent_of_strongest": 2, "kinetic_energy_and_motion": "O 99%"}, {"frequency_cm-1": 351, "symmetry": "B2", "area_percent_of_strongest": "<1", "kinetic_energy_and_motion": "O 85%"}, {"frequency_cm-1": 365, "symmetry": "A1", "area_percent_of_strongest": 24, "kinetic_energy_and_motion": "O 68%, Ge 30%"}, {"frequency_cm-1": 373, "symmetry": "A1", "area_percent_of_strongest": 31, "kinetic_energy_and_motion": "O 95%"}, {"frequency_cm-1": 384, "symmetry": "A1", "area_percent_of_strongest": 4, "kinetic_energy_and_motion": "O 76%, Ge 22%"}, {"frequency_cm-1": 426, "symmetry": "B2", "area_percent_of_strongest": 4, "kinetic_energy_and_motion": "O 97%"}, {"frequency_cm-1": 442, "symmetry": "B1", "area_percent_of_strongest": 2, "kinetic_energy_and_motion": "O 98%"}, {"frequency_cm-1": 446, "symmetry": "B2", "area_percent_of_strongest": 1, "kinetic_energy_and_motion": "O 57%, Ge 43%"}, {"frequency_cm-1": 460, "symmetry": "A2", "area_percent_of_strongest": 1, "kinetic_energy_and_motion": "O 100%"}, {"frequency_cm-1": 520, "symmetry": "B1", "area_percent_of_strongest": "<1", "kinetic_energy_and_motion": "O 96%"}, {"frequency_cm-1": 551, "symmetry": "B2", "area_percent_of_strongest": "<1", "kinetic_energy_and_motion": "O 98%"}, {"frequency_cm-1": 561, "symmetry": "A2", "area_percent_of_strongest": "<1", "kinetic_energy_and_motion": "O 98%"}, {"frequency_cm-1": 718, "symmetry": "B2", "area_percent_of_strongest": "<1", "kinetic_energy_and_motion": "O 90%; stretches Ge–O"}, {"frequency_cm-1": 758, "symmetry": "A2", "area_percent_of_strongest": 15, "kinetic_energy_and_motion": "O 79%, Ge 21%; stretches Ge–O"}, {"frequency_cm-1": 760, "symmetry": "A1", "area_percent_of_strongest": 1, "kinetic_energy_and_motion": "O 92%; stretches Ge–O"}, {"frequency_cm-1": 781, "symmetry": "B1", "area_percent_of_strongest": 5, "kinetic_energy_and_motion": "O 79%, Ge 20%; stretches Ge–O"}, {"frequency_cm-1": 782, "symmetry": "A1", "area_percent_of_strongest": 39, "kinetic_energy_and_motion": "O 93%; stretches Ge–O"}, {"frequency_cm-1": 855, "symmetry": "B2", "area_percent_of_strongest": "<1", "kinetic_energy_and_motion": "O 98%; stretches Ge–O"}], "optical_modes_by_where_symmetry_allows_them": {"Raman": "11A2", "Raman and infrared": "12A1 + 10B1 + 12B2"}, "mean_electronic_permittivity": 4.83}, "structure": {"cell": {"a": 15.722, "b": 5.519, "c": 5.401}, "sites": [["Bi", "8b", 0.1684, 0.2193, 0], ["Ge", "4a", 0, 0.3138, 0.4578], ["O", "4a", 0, 0.4163, 0.7719], ["O", "8b", 0.0959, 0.1682, 0.4065], ["O", "8b", 0.2481, 0.0146, 0.7236]], "relaxed_in": "r²SCAN", "starting_structure": "a calculated one from the Materials Project"}, "ground_state": {"method": "r²SCAN", "program": "dft", "energy_above_hull_meV_per_atom": 9, "magnetic_order": "none"}, "notes_on_the_results": {"notes": ["In the vibration at 97 cm⁻¹, with the largest move of an atom taken as 0.1 Å, the first-order changes of length include 0.00 to +0.02 Å for Ge–O (1.73 to 1.80 Å long, and changing most at 1.80) and −0.14 to +0.11 Å for Bi–O (2.17 to 2.57 Å long, and changing most at 2.57).", "Polar modes are given at their transverse frequencies, with only the Raman area that is scattered within about 15 cm⁻¹ of those. Their longitudinal and oblique waves scatter at other frequencies, up to 861 cm⁻¹, and are left out of the lines, the total and the shares.", "A separate calculation of its harmonic spectrum, by frozen waves, found no imaginary mode at its own wavevectors.", "The remaining notes are on the crystal's structure and ground state.", "Learned potentials relaxed some other structures of this formula and put them higher, and DFT didn't calculate them, so one may still be lower.", "Without spin–orbit coupling, a wide gap in r²SCAN of an oxide of Bi is typically within about 10% of the measured edge of absorption."]}, "run_times": {"this_property": ["r²SCAN DFPT Γ-point phonons, permittivity and Born charges with their ground state (16 atoms, 36 k-points, further k-points of its own for the field's response): 37 s on 16 vCPUs (AMD EPYC).", "r²SCAN DFPT Γ-point phonons with their ground state (16 atoms, 200 k-points): 93 s on 16 vCPUs (AMD EPYC).", "r²SCAN DFPT Raman tensors and χ⁽²⁾ with their ground state (16 atoms, 3×3×3 k-mesh, 5×5×5 k-mesh for the density and further k-points of its own for the field's response): 89 s on 16 vCPUs (AMD EPYC).", "Together these used 58 vCPU-minutes."]}}